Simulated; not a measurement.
{"formula": "Au3Sb2Te2", "space_group": "P-1", "property": "Bader charges", "method": {"name": "r²SCAN+rVV10, with Bader's analysis of the density", "program": "our DFT code", "known_error": "In our tests on over 100 crystals, our DFT code's and VASP's mean charges of an element differed by 0.01 e in the median, and by about 0.3 e at most, in perchlorates, where our DFT code's match a calculation with all the electrons."}, "notes": ["A Bader charge is not an oxidation state: in a salt it's usually smaller, and in an alloy it also counts how the atoms share the space.", "Our own script averages the atoms' charges, and gives any maximum of the density on a bond between two like atoms of a non-metal or metalloid to those atoms.", "Electrons between the atoms, as in an electride, count as an atom's unless the density has a maximum there.", "The values leave out spin–orbit coupling."], "values": {"mean_charges_e": {"Au": -0.39, "Sb": 0.55, "Te": 0.04}, "mean_basin_volumes_Å3": {"Au": 24.7, "Sb": 25.5, "Te": 30.9}}, "structure": {"cell": {"a": 4.729, "b": 6.024, "c": 7.025, "alpha": 79.54, "beta": 73.45, "gamma": 79.79}, "sites": [["Au", "1a", 0, 0, 0], ["Au", "2i", 0.2769, 0.7213, 0.4969], ["Sb", "2i", 0.5167, 0.8977, 0.7283], ["Te", "2i", 0.0752, 0.5776, 0.2188]], "relaxed_in": "r²SCAN+rVV10", "starting_structure": "a calculated one from the Alexandria database"}, "ground_state": {"method": "r²SCAN+rVV10", "program": "our DFT code", "energy_above_hull_meV_per_atom": 102, "magnetic_order": "none"}, "run_times": {"this_property": ["Our DFT code, r²SCAN+rVV10 single point with Bader charges (7 atoms, 520 k-points): 24 s on 16 vCPUs (AMD EPYC)."]}}